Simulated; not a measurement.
{"formula": "Na2Hf(PO4)2", "space_group": "P-3", "property": "orbital make-up of the electronic states", "method": {"name": "r²SCAN, with Löwdin's projections of the states", "program": "our DFT code", "known_error": "In our tests on 61 crystals, our DFT code and VASP agreed within 0.05 eV on a centre and 1 point on a share nine times in ten, but another choice of orbitals often changes a share by 10 to 60% of itself, and typically moves a centre by 0.1 eV, or by 0.3 for an early metal's d and 0.7 for a metal's p."}, "notes": ["Our DFT code projects the states on free atoms' orbitals, made orthogonal by Löwdin's method, and our own script averages over energy, so counts and shares are approximate.", "A shell's centre is the mean energy of the middle 80% of its filled states, over all its element's atoms, and its marks are the means around their 10% and 90% points. Its count includes its share of the bonds, so a formally empty shell has one too.", "What a shell has below the lowest energy that is counted, as in the 2s bands of N, O and F, is left out, so its count can be short.", "Energies are from the valence-band top, and states are counted down to −12 eV. A shell may have gaps between its marks, so its centre is a mean and needn't be a level. Weight in a distant band can pull a mark far out, and the centre too.", "The shares of the highest filled and the lowest empty state are means over any states that are degenerate with them. Those within 0.3 eV can differ, since a flatter band nearby can outweigh that state.", "The rest of the states lies in shells that aren't named, such as most elements' outer s, or in no orbital, as between the atoms. At the lowest empty state it is so large that the named shells are a poor description. Most metals' empty p shells aren't projected on, so their neighbours' counts and shares take in part of that weight.", "These states are calculated without spin–orbit coupling, which would split Hf 5d.", "The remaining notes are on the crystal's structure and ground state.", "The gap in r²SCAN is typically 20 to 30% too narrow, by our tests."], "structure": {"cell": {"a": 4.985, "c": 8.376}, "sites": [["Na", "2d", "1/3", "2/3", 0.3464], ["Hf", "1a", 0, 0, 0], ["P", "2d", "1/3", "2/3", 0.7888], ["O", "2d", "1/3", "2/3", 0.61], ["O", "6g", 0.059, 0.3608, 0.8537]], "relaxed_in": "r²SCAN", "starting_structure": "a calculated one, made by putting other elements into a structure from the Materials Project or the Crystallography Open Database and relaxing it with the learned potential PET-OMat"}, "values": {"filled_shells": {"Hf 5d": {"electrons_per_atom": 1.7, "centre_eV": -3.98, "lower_mark_eV": -7.1, "upper_mark_eV": -1.1}, "P 3p": {"electrons_per_atom": 1.1, "centre_eV": -4.78, "lower_mark_eV": -6.0, "upper_mark_eV": -2.2}, "O 2p": {"electrons_per_atom": 5.0, "centre_eV": -2.48, "lower_mark_eV": -5.9, "upper_mark_eV": -0.2}}, "shares_within_0.3_eV_of_the_valence_band_top_percent": {"O 2p": 97, "Hf 5d": 1, "P 3p": 1, "the rest": 2}, "shares_within_0.3_eV_of_the_conduction_band_bottom_percent": {"Hf 5d": 78, "O 2p": 10, "P 3p": 2, "the rest": 10}, "shares_of_the_highest_filled_state_percent": {"O 2p": 98, "P 3p": 1, "the rest": 1}, "shares_of_the_lowest_empty_state_percent": {"Hf 5d": 3, "O 2p": 1, "P 3p": 1, "the rest": 96}}, "ground_state": {"method": "r²SCAN", "program": "our DFT code", "energy_above_hull_meV_per_atom": 12, "magnetic_order": "none"}, "run_times": {"this_property": ["Our DFT code, r²SCAN single point with density of states (13 atoms, 108 k-points, 1,183-point k-mesh for the density of states): 17 s on 16 vCPUs (Intel Xeon)."]}}